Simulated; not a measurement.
{"material": "amorphous Si₅₅Ge₄₅ oxide", "nominal_atomic_percent": {"Ge": 15.0, "O": 66.67, "Si": 18.33}, "how_its_cells_were_made": "The learned potential PET-MAD-S 1.6 cooled 6 melts of about 100 atoms (starting temperature 3700 to 4300 K) at 82 to 94 K/ps, with its pressure corrected to DFT's, to 45% of their starting temperature, and then to 300 K in a few ps. VASP, in r²SCAN+rVV10 without spin, then relaxed each glass's atoms and volume at 0 K. Springs kept the hot anions from pairing. So fast a quench leaves more disorder than a real glass has, and the composition may really crystallise or unmix.", "cell": "Number 4 of 6. One cell's values scatter about the glass's.", "atoms_in_the_cell": {"Ge": 15, "O": 66, "Si": 18}, "structure": {"method": "A learned potential's quench, last relaxed in r²SCAN+rVV10 by our DFT code.", "cubic_cell_side_angstrom": 11.545, "positions_angstrom": {"Ge": [[3.1, 0.39, 0.87], [8.64, 4.29, 9.12], [10.74, 6.77, 3.19], [1.9, 3.41, 3.67], [3.69, 6.18, 6.64], [1.12, 2.09, 8.06], [5.55, 4.65, 10.25], [3.95, 7.24, 9.72], [5.33, 2.53, 0.88], [4.84, 3.17, 3.97], [3.44, 10.2, 9.59], [5.68, 10.21, 1.05], [10.64, 8.73, 7.23], [5.47, 6.14, 4.05], [10.27, 11.42, 11.0]], "O": [[9.02, 9.24, 6.82], [0.57, 8.26, 11.5], [4.41, 4.64, 6.99], [10.52, 8.06, 2.06], [7.3, 2.56, 6.23], [9.49, 8.01, 11.14], [6.34, 9.18, 7.18], [9.71, 2.57, 5.21], [10.96, 1.42, 11.39], [4.12, 3.92, 9.53], [8.39, 4.81, 5.18], [5.47, 8.55, 1.45], [2.04, 6.01, 6.11], [7.22, 11.01, 1.45], [5.15, 2.26, 7.79], [11.4, 7.52, 6.26], [2.18, 8.53, 5.5], [6.91, 4.21, 9.25], [0.1, 10.14, 7.19], [3.4, 4.23, 3.95], [0.09, 1.79, 6.71], [4.26, 8.84, 10.3], [4.91, 2.0, 5.23], [9.16, 3.93, 7.5], [4.53, 6.48, 2.64], [0.61, 3.55, 4.82], [3.81, 8.9, 3.47], [11.02, 10.8, 9.57], [1.9, 9.57, 9.0], [2.87, 7.97, 1.2], [4.43, 10.79, 8.3], [2.82, 11.25, 10.85], [2.16, 10.8, 4.29], [0.16, 1.03, 4.11], [5.94, 4.48, 4.25], [6.19, 0.17, 6.61], [4.28, 10.09, 5.76], [5.37, 6.38, 10.23], [7.95, 8.0, 8.91], [5.94, 10.83, 10.93], [8.57, 0.1, 10.68], [2.47, 6.68, 10.45], [3.78, 7.28, 7.99], [0.33, 2.92, 9.35], [2.6, 1.79, 3.73], [1.59, 0.48, 8.48], [4.69, 6.89, 5.42], [5.48, 2.34, 2.59], [7.79, 7.0, 6.48], [1.18, 5.97, 1.05], [1.22, 3.59, 2.09], [9.33, 3.04, 10.11], [6.68, 1.74, 0.08], [11.22, 4.03, 0.07], [5.55, 4.18, 0.38], [9.25, 5.81, 9.7], [10.58, 7.93, 8.78], [10.49, 10.24, 0.7], [10.64, 5.22, 2.38], [2.54, 2.96, 7.62], [1.65, 0.28, 1.86], [9.56, 7.02, 4.41], [0.79, 6.86, 3.92], [3.7, 2.0, 0.5], [4.32, 11.06, 1.76], [7.05, 6.85, 3.96]], "Si": [[1.78, 7.23, 0.26], [5.3, 10.41, 6.98], [11.28, 2.21, 5.19], [0.76, 10.64, 8.59], [1.6, 0.53, 3.49], [9.3, 7.43, 9.64], [5.93, 1.75, 6.46], [8.2, 6.4, 5.02], [0.28, 4.7, 1.39], [4.04, 3.41, 7.99], [10.85, 2.84, 10.61], [4.13, 7.98, 2.19], [7.2, 0.21, 11.51], [10.65, 8.62, 0.56], [3.13, 9.59, 4.75], [8.62, 3.47, 6.03], [7.73, 8.38, 7.34], [1.21, 7.24, 5.45]]}}, "density": {"method": "The volume that VASP's r²SCAN+rVV10 gave after the learned potential's quench.", "known_error": "It was 4% from the measured density (root mean square) in 45 oxide glasses and dense films.", "g_per_cm3": 2.86}, "thermal_conductivity": {"method": "Calculated by the harmonic theory of Allen and Feldman, in r²SCAN+rVV10 without spin, by our plane-wave PAW DFT code. That relaxed the cell's atoms again at its volume, to 0.003 eV/Å, and found its force constants by perturbation theory, at 500 eV and Γ. They were interpolated to 4×4×4 wavevectors, with the long-ranged forces of the Born charges. A mode's diffusivity sums its couplings to the others by the heat flux, and we gave that sum's delta function a Gaussian's standard deviation of 1.4 meV, which is four spacings of the lower half of the modes. The modes have Bose–Einstein statistics, and the structure is frozen at every temperature. Anharmonicity, the long free paths of sound waves, any electrons' heat and a film's interfaces are left out.", "known_error": "It usually reads low, and it failed its check on films. For about 55 bulk oxide glasses at room temperature, it gave a median 0.8 of the measured value, and 0.65 to 1.1 for eight in ten. About a quarter of those were measured as diffusivities, which we multiplied by our own heat capacities. For 19 oxide and nitride films the median was 0.8 too, but that range was 0.5 to 1.6, and it predicted the changes between one laboratory's films no better than assuming none. In–Zn and In–Ga–Zn oxides read 0.45 to 0.75, and no oxide of Hf or Zr could be checked. Other temperatures are nearly unchecked, and the cold values can be much lower still, as Si₃N₄'s was at 100 K.", "at_300_k_w_per_m_k": 0.756, "along_x_y_and_z_at_300_k_w_per_m_k": [0.779, 0.733, 0.757], "by_temperature_w_per_m_k": {"100 K": 0.457, "150 K": 0.587, "200 K": 0.665, "250 K": 0.718, "300 K": 0.756, "400 K": 0.809, "500 K": 0.843, "600 K": 0.864}}, "dielectric_response": {"method": "Perturbation theory in r²SCAN+rVV10 by our DFT code, on a shifted 2×2×2 mesh, with the ions' part from the harmonic modes at Γ. One soft mode can dominate that part in a cell.", "known_error": "These weren't themselves checked against measurements. In 356 oxide cells both constants were a median 2% above those of a method in VASP, whose static constant erred by about 25% against measured oxides. That one was 1.6 to 1.8 times too high for five of nine films with much La or Zr, and only 0.4 to 0.6 of the four highest measured constants, those of Nb₂O₅, SrTa₂O₆, LaLuO₃ and a bismuth borate.", "electronic_dielectric_constant": 2.32, "static_dielectric_constant": 4.37, "mean_born_charges_e": {"Ge": 3.2, "O": -1.63, "Si": 3.31}}, "run_times": ["r²SCAN+rVV10 relaxation, perturbation theory with a field and Allen–Feldman sums in our DFT code (99 atoms): 500 s on 16 vCPUs (AMD EPYC)."]}